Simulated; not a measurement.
{"film": "amorphous Ta₂O₅", "gas": "H₂", "method": "Plane-wave PAW DFT in VASP 6.6.1, at Γ, in fixed periodic cells with one neutral molecule or atom of the gas. The learned potential PET-MAD-S 1.6, with D3, proposed the sites and paths, and chose the optimiser's steps. Any structure here was then relaxed on r²SCAN+rVV10's own forces, with a cutoff of 400 eV and VASP's standard PAW datasets for most non-metals. Those settings also gave the vibrations, and leave multiple bonds such as N₂'s about 1% too long. Energies are single points at those structures, with more accurate datasets and a cutoff of 600 eV, in r²SCAN+rVV10, rev-vdW-DF2, PBE0-D3(BJ) and r²SCAN. The last lacks long-range dispersion, and any of them may prefer another site or path than the first's. Spin is assumed to be absent. Energies have no zero-point or thermal term, unless they say so.", "cells": "The film is modelled by 6 periodic cells, with no surface, which were chosen from 8 for a low energy and a wide gap. First the learned potential PET-MAD-S 1.6 quenched them from the melt at a median of about 70 K/ps, with springs to keep hot anions from pairing. r²SCAN, in an earlier build of our DFT code, then aged each by keeping whichever of over 100 local disturbances lowered it, and r²SCAN+rVV10 relaxed it to zero stress. This case tried 5 of them, with their atoms relaxed again in VASP.", "check_against_measurements": "This case has no verdict of its own. r²SCAN+rVV10's medians, with zero-point energy, were compared with measurements by marks that were set beforehand. For He, Ne, H₂, O₂, Ar and N₂ in plain, melt-quenched amorphous SiO₂ they're 0.07 eV from silica glass's heats of solution on average, and five bind too strongly. That passes the mark of 0.1 eV, but is 64% of their mean size, so it shows little more than that they're small. SiO₂ of ordinary density that was built by bond switching does the same.", "known_errors": "These are in r²SCAN+rVV10, with percentages of the values' mean size. A case's cells scatter by 0.12 eV (33%) on average, as a standard deviation, so a median of five is itself rough. In cells of 22 films, nearly all of light elements, eight k-points, relaxing at the final settings, or single points in a second code (our DFT code) each moved the value by at most 0.006 eV (under 2%) on average, as did eight copies of the cell with one molecule, in the learned potential. A harder search from another seed found a site more than 0.05 eV lower in 1 of 30 cells, by 0.38 eV (57% of that one).", "film_alone": {"atoms_in_a_cell": {"O": 75, "Ta": 30}, "density_g_per_cm3": 7.72, "median_gap_at_Γ_eV": {"r²SCAN+rVV10": 3.7, "rev-vdW-DF2": 3.28, "PBE0-D3(BJ)": 5.52, "r²SCAN": 3.71}}, "definitions": "A cell's energy of solution is that of moving one molecule or atom from the vacuum to the lowest site found in that cell, and is negative where it binds. The gas has to stay whole, with no new covalent bond, though it may bind to a metal's ion, and H₂O, NH₃, HF and H₂ to any cation. The potential relaxed it from dozens of starts in each cell, and r²SCAN+rVV10 from the lowest few of those. A real film also has rare sites that cells so small lack, which could hold the first of a gas more tightly. The gas's vibrations are harmonic, with the film held. One whose force constant is negative or under 0.05 eV/Å² is listed as soft, and is raised to that wherever it's used. The film's strain energy is that of its atoms as they stand, with the gas taken away, minus the relaxed film's. Two of the film's atoms count as bonded up to 0.33 Å beyond their covalent radii's sum, but not a metal to a metal, Si or Ge, nor two cations that only share an edge. A bond is listed as broken or made only if their distance also changes by more than 0.5 Å.", "cells_with_a_value": 5, "free_gas_in_r²SCAN+rVV10": {"bonds_Å": [0.742], "wavenumbers_per_cm": [4400]}, "median_energy_of_solution_eV": {"r²SCAN+rVV10": -0.1, "rev-vdW-DF2": -0.06, "PBE0-D3(BJ)": -0.11, "r²SCAN": 0.03}, "methods_with_dispersion_agree": {"on_the_sign": true, "spread_eV": 0.05, "as_a_percent_of_r²SCAN+rVV10's": 50}, "r²SCAN+rVV10's_median_with_the_gas's_zero-point_energy_eV": -0.01, "by_cell": {"cell 1": {"energy_above_the_free_gas_eV": {"r²SCAN+rVV10": -0.1, "rev-vdW-DF2": -0.06, "PBE0-D3(BJ)": -0.11, "r²SCAN": 0.03}, "r²SCAN+rVV10": {"zero-point_energy_above_the_free_gas's_eV": 0.09, "gas's_wavenumbers_per_cm": [190, 230, 250, 350, 460, 4370], "gas's_bonds_Å": [0.746], "nearest_contacts_Å": "H···O 2.36, H···O 2.45, H···O 2.70, H···O 2.80, H···O 2.86, H···O 2.95", "gas's_Bader_charge": 0.01, "from_its_centre_to_the_untouched_film's_nearest_atom_Å": 2.59, "film's_largest_move_Å": "O 0.06", "film's_strain_energy_eV": 0.01, "film's_bonds_changed": "none", "gas's_atoms_from_its_centre_Å": "H -0.10 0.13 0.33; H 0.10 -0.13 -0.33", "film's_atoms_within_4_Å_of_that_centre": "O -1.17 -1.94 -1.39; O 0.34 1.24 2.37; O 1.09 2.51 -0.12; O 2.83 -0.74 -0.52; O -2.17 0.57 -2.08; O 1.67 -1.34 2.21; O -1.49 2.58 0.84; O -0.29 -2.73 1.63; Ta -2.87 -0.89 -1.16; O -2.64 -1.89 0.51; O -2.52 0.54 2.08; O 1.50 -1.68 -2.43; O -0.56 2.64 -2.19; O 2.82 1.05 1.79; Ta -1.36 -3.28 0.22; Ta 3.31 -0.88 1.20; Ta -0.62 3.56 -0.46; Ta -1.33 2.08 2.75; O 2.34 1.03 -2.77; Ta 1.73 0.44 3.37; Ta 0.01 -2.79 -2.79"}}, "cell 2": {"energy_above_the_free_gas_eV": {"r²SCAN+rVV10": 0.04, "rev-vdW-DF2": 0.08, "PBE0-D3(BJ)": 0.0, "r²SCAN": 0.17}, "r²SCAN+rVV10": {"zero-point_energy_above_the_free_gas's_eV": 0.12, "gas's_wavenumbers_per_cm": [220, 310, 380, 400, 550, 4400], "gas's_bonds_Å": [0.743], "nearest_contacts_Å": "H···O 2.21, H···O 2.40, H···O 2.43, H···O 2.48, H···O 2.73, H···O 2.74", "gas's_Bader_charge": 0.0, "from_its_centre_to_the_untouched_film's_nearest_atom_Å": 2.4, "film's_largest_move_Å": "O 0.11", "film's_strain_energy_eV": 0.03, "film's_bonds_changed": "none", "gas's_atoms_from_its_centre_Å": "H -0.34 0.13 -0.07; H 0.34 -0.13 0.07", "film's_atoms_within_4_Å_of_that_centre": "O -0.12 -2.37 0.81; O -2.20 1.05 -0.85; O -0.01 2.53 -0.62; O 2.43 1.07 0.37; O 0.93 -1.10 -2.42; O -2.47 -0.92 1.27; O 0.85 0.44 2.79; O 2.87 -1.14 -0.67; O -1.72 1.74 2.06; Ta 1.74 2.82 -0.03; O 1.02 2.81 1.89; Ta -2.10 -2.74 0.80; Ta 1.02 -2.82 2.16; Ta -0.29 1.97 3.13; Ta -1.84 3.04 -1.14; O 2.57 -1.62 2.22; O -3.12 -1.97 -0.92; O 2.62 2.14 -1.83; Ta 3.67 0.56 -1.07; O -1.69 -1.39 -3.24; Ta 0.03 -0.46 -3.92"}}, "cell 3": {"energy_above_the_free_gas_eV": {"r²SCAN+rVV10": -0.09, "rev-vdW-DF2": -0.03, "PBE0-D3(BJ)": -0.09, "r²SCAN": 0.04}, "r²SCAN+rVV10": {"zero-point_energy_above_the_free_gas's_eV": 0.11, "gas's_wavenumbers_per_cm": [230, 330, 370, 460, 510, 4300], "gas's_bonds_Å": [0.749], "nearest_contacts_Å": "H···O 2.18, H···O 2.51, H···O 2.63, H···O 2.71, H···O 2.74, H···O 2.75", "gas's_Bader_charge": 0.0, "from_its_centre_to_the_untouched_film's_nearest_atom_Å": 2.5, "film's_largest_move_Å": "O 0.16", "film's_strain_energy_eV": 0.03, "film's_bonds_changed": "none", "gas's_atoms_from_its_centre_Å": "H 0.34 -0.16 0.04; H -0.34 0.16 -0.04", "film's_atoms_within_4_Å_of_that_centre": "O -1.92 1.58 -0.50; O 0.00 -0.93 2.61; Ta 0.16 0.93 2.65; O 1.17 -1.81 -1.83; O -0.13 2.53 1.33; O 2.62 -1.19 0.11; O -1.20 0.01 -2.64; O 2.25 1.85 -0.09; O -1.76 -2.26 0.97; O 1.97 1.03 2.22; O -1.81 1.14 2.33; O -2.99 -0.73 -0.85; Ta 3.22 0.35 0.88; Ta -0.21 -1.48 -3.20; O 1.15 -3.09 1.28; Ta 1.81 -2.99 -0.53; Ta -0.48 -2.77 2.17; O -1.26 -2.68 -1.96; Ta -2.23 2.60 0.94; Ta 1.23 3.40 -0.03; Ta -2.90 0.78 -2.07; O 0.16 3.35 -1.52; Ta -2.83 -2.57 -0.68"}}, "cell 4": {"energy_above_the_free_gas_eV": {"r²SCAN+rVV10": -0.14, "rev-vdW-DF2": -0.08, "PBE0-D3(BJ)": -0.17, "r²SCAN": -0.02}, "r²SCAN+rVV10": {"zero-point_energy_above_the_free_gas's_eV": 0.09, "gas's_wavenumbers_per_cm": [210, 260, 290, 370, 490, 4300], "gas's_bonds_Å": [0.75], "nearest_contacts_Å": "H···O 2.41, H···O 2.61, H···O 2.76, H···O 2.76, H···O 2.83, H···O 2.87", "gas's_Bader_charge": 0.0, "from_its_centre_to_the_untouched_film's_nearest_atom_Å": 2.66, "film's_largest_move_Å": "O 0.11", "film's_strain_energy_eV": 0.02, "film's_bonds_changed": "none", "gas's_atoms_from_its_centre_Å": "H 0.23 0.19 -0.23; H -0.23 -0.19 0.23", "film's_atoms_within_4_Å_of_that_centre": "O 1.41 2.10 1.10; O -1.11 -1.25 2.21; O -2.12 1.69 0.92; O -0.89 -0.20 -2.80; Ta -0.53 2.52 1.43; O 1.09 -2.01 -1.87; O -2.90 -0.54 -0.36; O -0.16 1.33 2.95; O 3.34 -0.42 -0.72; Ta -2.66 -0.54 -2.19; O -0.29 3.54 -0.17; Ta 2.79 -2.19 -1.04; O 2.17 -2.97 0.49; Ta -0.32 -0.36 3.69; O 1.46 -1.07 3.42; O -1.98 -3.26 0.84; Ta -3.84 0.84 0.73"}}, "cell 5": {"energy_above_the_free_gas_eV": {"r²SCAN+rVV10": -0.17, "rev-vdW-DF2": -0.18, "PBE0-D3(BJ)": -0.21, "r²SCAN": -0.06}, "r²SCAN+rVV10": {"zero-point_energy_above_the_free_gas's_eV": 0.04, "gas's_wavenumbers_per_cm": ["soft", "soft", 130, 210, 220, 4330], "gas's_bonds_Å": [0.748], "nearest_contacts_Å": "H···O 2.85, H···O 3.05, H···O 3.08, H···O 3.08, H···O 3.17, H···O 3.17", "gas's_Bader_charge": 0.01, "from_its_centre_to_the_untouched_film's_nearest_atom_Å": 3.15, "film's_largest_move_Å": "O 0.01", "film's_strain_energy_eV": 0.0, "film's_bonds_changed": "none", "gas's_atoms_from_its_centre_Å": "H -0.16 0.14 0.31; H 0.16 -0.14 -0.31", "film's_atoms_within_4_Å_of_that_centre": "O 1.66 0.65 -2.60; O -2.12 -0.95 -2.21; O -2.12 -2.18 1.23; O 2.76 -1.62 0.76; O 0.93 3.17 0.25; O 1.50 -2.49 -1.74; O 0.05 2.26 2.53; O 2.73 1.20 1.62; O -3.36 0.49 0.21; O -1.57 1.49 -2.93; O -1.33 -3.45 -0.84; O 0.57 -3.69 0.75; Ta 1.73 2.79 1.93; O -2.34 2.99 -0.48; Ta 2.15 -3.17 -0.07; O 3.74 0.48 -0.81; Ta 0.21 1.50 -3.57"}}}, "run_times": ["r²SCAN+rVV10 relaxation and vibrations of the free gas, in VASP (2 atoms): 198 s on 16 vCPUs (AMD EPYC).", "single points in r²SCAN+rVV10, then rev-vdW-DF2, then r²SCAN, then PBE0-D3(BJ), in VASP, 16 runs (2 to 107 atoms): 162 to 4,760 s each on 16 vCPUs (AMD EPYC, Intel Xeon).", "r²SCAN+rVV10 relaxation of the film alone, in VASP, 10 runs (105 atoms): 457 to 1,046 s each on 16 vCPUs (AMD EPYC, Intel Xeon).", "the search for sites and paths with the learned potential PET-MAD-S 1.6, 5 runs (107 atoms): 2,592 to 9,493 s each on 16 vCPUs (AMD EPYC, Intel Xeon).", "r²SCAN+rVV10 relaxation of the gas at a site, in VASP, 19 runs (107 atoms): 242 to 2,135 s each on 16 vCPUs (AMD EPYC, Intel Xeon).", "r²SCAN+rVV10 search for the saddle at a top, in VASP, 35 runs (107 atoms): 501 to 2,960 s each on 16 vCPUs (AMD EPYC, Intel Xeon).", "r²SCAN+rVV10 relaxations from both sides of the highest top, in VASP, 6 runs (107 atoms): 1,414 to 4,238 s each on 16 vCPUs (AMD EPYC, Intel Xeon).", "single points in r²SCAN+rVV10, in VASP, 10 runs (105 atoms): 346 to 824 s each on 16 vCPUs (AMD EPYC, Intel Xeon).", "r²SCAN+rVV10 vibrations of the gas in the held film, in VASP, 10 runs (107 atoms): 849 to 1,929 s each on 16 vCPUs (AMD EPYC, Intel Xeon)."]}